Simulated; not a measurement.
{"formula": "W3CrP8", "space_group": "Cm", "property": "plasma frequency and Fermi velocity", "method": {"name": "r²SCAN", "program": "The DFT code and BoltzTraP2 26.3.1", "known_error": "In our tests on 28 metals, its plasma frequencies missed the measured ones by 13% in the median and were mostly too high, most of all in the magnets Fe and FeSn, at 1.7 and 2.6 times the measured."}, "notes": ["BoltzTraP2 interpolated the bands from 1219 irreducible k-points. The sums over the Fermi surface are at 300 K, without spin–orbit coupling. The plasma frequency is Drude's, unscreened. All electrons are taken to have one mean free path λ, which isn't calculated. Correlations that make electrons heavier are left out.", "These are the figures of the magnetic order that is given, and can change much with that order.", "The remaining notes are on the crystal's structure and ground state.", "r²SCAN puts the magnetic metals Cr, Fe and Co too low in energy beside many of their compounds, so one that has been made can seem unstable, most of all where that element is among its competing phases.", "r²SCAN can give a metal moments that are too large, or that the real one lacks, and can choose the wrong order."], "caution": "Some of these results are doubtful; see the notes after them.", "values": {"plasma_frequency_eV": 1.34, "rms_fermi_velocity_1e5_m_per_s": 2.45, "resistivity_times_mean_free_path_1e-16_ohm_m2": 73.1, "lowest_plasma_frequency_eV": 1.11, "highest_plasma_frequency_eV": 1.66, "resistivity_times_mean_free_path_along_best_axis_1e-16_ohm_m2": 50.9, "resistivity_times_mean_free_path_along_worst_axis_1e-16_ohm_m2": 105}, "structure": {"cell": {"a": 8.449, "b": 3.195, "c": 12.877, "beta": 95.36}, "sites": [["W", "2a", 0, 0, 0], ["W", "2a", 0.1071, 0, 0.7889], ["W", "2a", 0.4953, 0, 0.4899], ["Cr", "2a", 0.612, 0, 0.2897], ["P", "2a", 0.1781, 0, 0.1642], ["P", "2a", 0.1998, 0, 0.4347], ["P", "2a", 0.4033, 0, 0.8443], ["P", "2a", 0.4328, 0, 0.1366], ["P", "2a", 0.6756, 0, 0.6536], ["P", "2a", 0.704, 0, 0.9467], ["P", "2a", 0.9067, 0, 0.3428], ["P", "2a", 0.9266, 0, 0.6275]], "relaxed_in": "r²SCAN", "starting_structure": "a calculated one from the Materials Project"}, "ground_state": {"method": "r²SCAN", "program": "dft", "energy_above_hull_meV_per_atom": 52, "magnetic_order": "antiferromagnetic"}, "notes_on_the_results": {"notes": ["The plasma frequency is 1.66 eV at 7° from the normal to the ab plane, 1.18 along b and 1.11 at 7° from a, with a root mean square of 1.34. On their own k-mesh, these sums have 0.16 states per eV and atom at the Fermi level.", "The resistivity times λ is 50.9 × 10⁻¹⁶ Ω m² at 10° from the normal to the ab plane, 84.3 along b and 105 at 10° from a, with a harmonic mean of 73.1.", "In this method it has few carriers, whose number rests on a slight overlap of the bands, so these figures are only rough."]}, "run_times": {"this_property": ["r²SCAN single point with band energies, 9 runs (24 atoms, 288 k-points, spin-polarised): from 71 s (bands at 72 k-points) to 2.7 min (bands at 448 k-points) on 16 vCPUs (AMD EPYC), summing to 19 min.", "BoltzTraP2, band interpolation and Boltzmann transport, 4 runs (24 atoms, 14 bands): from 3 s (72 irreducible k-points) to 9 s (1,219 irreducible k-points) on 4 vCPUs (AMD EPYC), summing to 21 s.", "Together these used 5.2 vCPU-hours."]}}